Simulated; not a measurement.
{"material": "TaZn2", "space_group": "P6_3/mmc (194)", "method": "Plane-wave PAW DFT in our DFT code, on a perfect, fully ordered crystal, which may really be disordered, or stable only at another pressure or temperature. The main method, r²SCAN, relaxed it at 0 K within its space group, and searched its primitive cell for a lower electronic or magnetic state. Its Fermi surface is in r²SCAN, PBEsol, LAK (the meta-GGA of Lebeda, Aschebrock and Kümmel), HSE06 and r²SCAN with spin–orbit coupling, all from that structure and any moments, with no further search. Spin–orbit coupling is left out unless it's named. The interpolated bands were cut into sheets at a row of energies, for a thermal mean at 295 K, and Chambers's formula was summed over the electrons' semiclassical orbits on them, without magnetic breakdown. Except in any section on phonons, the scattering isn't calculated. Every state is assumed to have either the same mean free path λ or the same relaxation time, whose size then cancels from the weak-field Hall coefficient. In r²SCAN with spin–orbit coupling the sheets are the program's coarser ones, since the run with the usual ones failed. The Hall tensors for assumed scattering in r²SCAN with spin–orbit coupling, at 295 K, and any bands' parts of them, come instead from further runs, in which our own code summed the weak-field limit of Chambers's formula over the sheets' triangles, with no orbits. Those sheets were cut at the usual accuracy.", "definitions": "The Hall tensor R is that of E = (R B) × J, and is negative for electrons. Its mean is a third of its trace. The Hall density is 1/|eR|, from that mean, and counts the carriers only for a single round pocket. ρλ is the resistivity times an equal path, and its mean is that of the mean conductivity. The Hall mobility is the size of the mean R over the mean resistivity, so in an anisotropic metal it mixes directions. It's left out where the anisotropy is extreme, or puts it above the mobility for every choice of axes. The ballistic conductance is per area of the named plane. x lies along a, y in the plane of a and b, and z at right angles to both.", "tests": "Our tests, as shares of a Hall tensor's largest component (or of 0.5e-10 m³/C, if that is more), for assumed scattering: in the main method, finer meshes and sheets moved about 4,000 metals' tensors at 0 K by a median 0.3%, about one in 100 by over 10%, and the worst by 56%. Our own sum over the triangles stands in for the orbits where the usual sheets failed, where ρλ differs over tenfold between directions, or where the tensors at 0 and 295 K lie very far apart. In PBEsol, VASP with BoltzTraP2 repeated 131 cells of up to 8 atoms within a median 2.5% for equal paths and 5% for equal times, though a tenth were over about 20% off, and the worst 73%. The finer settings moved the mean transverse magnetoresistance at 100 T nm by a median 0.3% of itself and up to 20%, where it's over 0.001%. HSE06's k-mesh is twice as coarse as the others', and neither it nor the phonons' meshes were tested.", "lab_check": "Our Hall coefficients missed their lab check, which was fixed beforehand for equal paths. In 15 nonmagnetic compounds at room temperature, two of them silicides and none an aluminide, the main method's differed from the measured ones by a median 59%, with one sign wrong, and 5 of 14 elements' signs were wrong too. For equal times the compounds' differed by 57%, with no sign wrong. With the phonons' own scattering they differed by 39%, with no sign wrong, in the 14 that gave a value. Most of the measurements are of films or were read off figures, and three doubtful ones were left out. Other studies of three of our worst misses, which we looked for only afterwards, differ from those used by up to tenfold and lie nearer to ours, so these figures may overstate our errors up to twofold.", "series": ["Crystals in P6_3/mmc with 2+6 Zn and 4 X in the primitive cell: Hall coefficients"], "doubts": ["Some of these results are doubtful; see the notes after them."], "with_the_phonons'_scattering": "Its phonons weren't calculated, so its stability is unchecked too.", "Hall_coefficient_at_295_K_for_assumed_scattering_1e-10_m3_C": {"r²SCAN": {"equal_mean_free_paths": {"field along a": 7.72, "field along c": -3.61, "mean": 3.95}, "equal_relaxation_times": {"field along a": -8.09, "field along c": -10.7, "mean": -8.97}}, "PBEsol": {"equal_mean_free_paths": {"field along a": 8.64, "field along c": -2.96, "mean": 4.77}, "equal_relaxation_times": {"field along a": -12.1, "field along c": -14.4, "mean": -12.9}}, "LAK": {"equal_mean_free_paths": {"field along a": 7.3, "field along c": -3.14, "mean": 3.82}, "equal_relaxation_times": {"field along a": -5.79, "field along c": -9.49, "mean": -7.02}}, "HSE06": {"equal_mean_free_paths": {"field along a": 7.12, "field along c": -5.32, "mean": 2.97}, "equal_relaxation_times": {"field along a": -7.49, "field along c": -12.5, "mean": -9.16}}, "r²SCAN with spin–orbit coupling": {"equal_mean_free_paths": {"field along a": 6.95, "field along c": -4.63, "mean": 3.09}, "equal_relaxation_times": {"field along a": -9.94, "field along c": -14.0, "mean": -11.3}}}, "its_mean_for_equal_paths": {"sign": "All 5 methods with a value have it positive, though they share that assumption.", "range_across_methods_1e-10_m3_C": 1.8, "as_percent_of_their_mean_size": 48.0, "equal_times_give_the_opposite_sign_in": ["r²SCAN", "PBEsol", "LAK", "HSE06", "r²SCAN with spin–orbit coupling"]}, "by_band_in_r²SCAN_for_equal_paths": {"about": "The bands near the Fermi level, upwards in energy, but for those with next to no part. Two that a screw axis sticks together on a face of the zone count as one.", "bands": [{"percent_of_the_conductivity": 0.0, "part_of_the_mean_Hall_coefficient_1e-10_m3_C": 0.033}, {"percent_of_the_conductivity": 61.6, "part_of_the_mean_Hall_coefficient_1e-10_m3_C": 10.4}, {"percent_of_the_conductivity": 38.3, "part_of_the_mean_Hall_coefficient_1e-10_m3_C": -6.51}]}, "magnetoresistance": {"about": "The rise of the resistivity in a field, in % and to no finer than 0.001, for equal paths. It depends only on the field times the path. A mean is over fields and currents along x, y and z. These values have no lab check.", "transverse_mean": {"r²SCAN": {"100 T nm": 1.6, "1000 T nm": 54.0}, "PBEsol": {"100 T nm": 1.6, "1000 T nm": 58.0}, "LAK": {"100 T nm": 1.3, "1000 T nm": 51.0}, "HSE06": {"100 T nm": 1.5, "1000 T nm": 52.0}, "r²SCAN with spin–orbit coupling": {"100 T nm": 1.6, "1000 T nm": 52.0}}, "longitudinal_mean": {"r²SCAN": {"100 T nm": 0.58, "1000 T nm": 13.0}, "PBEsol": {"100 T nm": 0.58, "1000 T nm": 14.0}, "LAK": {"100 T nm": 0.54, "1000 T nm": 12.0}, "HSE06": {"100 T nm": 0.68, "1000 T nm": 15.0}, "r²SCAN with spin–orbit coupling": {"100 T nm": 0.51, "1000 T nm": 12.0}}, "in_r²SCAN_at_100_T_nm": {"field along x": {"current along x": 0.67, "current along y": 1.6, "current along z": 2.0}, "field along y": {"current along x": 1.6, "current along y": 0.68, "current along z": 2.0}, "field along z": {"current along x": 1.1, "current along y": 1.1, "current along z": 0.4}}}, "Fermi_surface": {"r²SCAN": {"rho_lambda_1e-16_ohm_m2": {"along a": 31.6, "along c": 21.2, "mean": 27.2}, "mean_speed_1e5_m_s": 4.08, "ballistic_conductance_1e15_S_m2": {"(0001)": 0.319, "(10-10)": 0.251, "(11-20)": 0.247, "(10-11)": 0.27}}, "PBEsol": {"rho_lambda_1e-16_ohm_m2": {"along a": 34.1, "along c": 21.7, "mean": 28.7}, "mean_speed_1e5_m_s": 3.68, "ballistic_conductance_1e15_S_m2": {"(0001)": 0.312, "(10-10)": 0.236, "(11-20)": 0.232, "(10-11)": 0.254}}, "LAK": {"rho_lambda_1e-16_ohm_m2": {"along a": 30.6, "along c": 20.5, "mean": 26.3}, "mean_speed_1e5_m_s": 4.29, "ballistic_conductance_1e15_S_m2": {"(0001)": 0.331, "(10-10)": 0.26, "(11-20)": 0.254, "(10-11)": 0.279}}, "HSE06": {"rho_lambda_1e-16_ohm_m2": {"along a": 32.5, "along c": 21.5, "mean": 27.8}, "mean_speed_1e5_m_s": 5.04, "ballistic_conductance_1e15_S_m2": {"(0001)": 0.316, "(10-10)": 0.245, "(11-20)": 0.242, "(10-11)": 0.264}}, "r²SCAN with spin–orbit coupling": {"rho_lambda_1e-16_ohm_m2": {"along a": 32.5, "along c": 22.1, "mean": 28.1}, "mean_speed_1e5_m_s": 3.97, "ballistic_conductance_1e15_S_m2": {"(0001)": 0.304, "(10-10)": 0.243, "(11-20)": 0.239, "(10-11)": 0.262}}}, "at_0_K": {"Hall_coefficient_1e-10_m3_C": {"r²SCAN": {"equal_mean_free_paths": {"field along a": 9.22, "field along c": -5.25, "mean": 4.4}, "equal_relaxation_times": {"field along a": -6.84, "field along c": -9.75, "mean": -7.81}}}, "largest_change_of_a_component_with_finer_meshes_and_sheets_in_r²SCAN": {"equal_mean_free_paths": {"1e-10_m3_C": 0.017, "percent_of_the_largest_component": 0.2}, "equal_relaxation_times": {"1e-10_m3_C": 0.021, "percent_of_the_largest_component": 0.2}}}, "copper_calculated_likewise": {"Hall_coefficient_at_295_K_1e-10_m3_C": {"with_the_phonons'_scattering": {"r²SCAN": -0.399, "PBEsol": -0.389, "RPBE": -0.477}, "equal_mean_free_paths": {"r²SCAN": -0.357, "PBEsol": -0.358, "LAK": -0.35, "HSE06": -0.375}, "equal_relaxation_times": {"r²SCAN": -0.452, "PBEsol": -0.453, "LAK": -0.444, "HSE06": -0.472}}, "transverse_magnetoresistance_at_100_T_nm_percent": {"r²SCAN": 0.027, "PBEsol": 0.027, "LAK": 0.027, "HSE06": 0.028}}, "structure_in_r²SCAN": {"conventional_cell": {"lengths_A": [5.0088, 5.0088, 8.0344], "angles_deg": [90.0, 90.0, 120.0]}, "primitive_vectors_A": [[5.0088, 0.0, 0.0], [-2.5044, 4.3377, 0.0], [0.0, 0.0, 8.0344]], "fractional_sites": [["Ta", 0.3333, 0.6667, 0.068], ["Ta", 0.6667, 0.3333, 0.568], ["Ta", 0.6667, 0.3333, 0.932], ["Ta", 0.3333, 0.6667, 0.432], ["Zn", 0.0, 0.0, 0.0], ["Zn", 0.0, 0.0, 0.5], ["Zn", 0.8276, 0.6552, 0.25], ["Zn", 0.3448, 0.1724, 0.25], ["Zn", 0.8276, 0.1724, 0.25], ["Zn", 0.1724, 0.3448, 0.75], ["Zn", 0.6552, 0.8276, 0.75], ["Zn", 0.1724, 0.8276, 0.75]]}, "notes_on_the_results": {"doubts": ["In HSE06 the program warned of a possible lower state, with a gap or unpaired spins, though true metals can get that warning too. None was searched for.", "The mean Hall coefficient's sign depends on the scattering: r²SCAN's for equal paths is the opposite of that for equal times, and so may be wrong.", "In r²SCAN its bands' parts of the mean Hall coefficient for equal paths nearly cancel, so unequal scattering could change even its sign."]}, "run_times": ["r²SCAN relaxation of the crystal, with a search for lower electronic states, in our DFT code (12 atoms): 78 s on 32 vCPUs (AMD EPYC).", "r²SCAN Fermi sheets at 295 K, with their orbits in a magnetic field, in our DFT code (12 atoms): 466 s on 16 vCPUs (Intel Xeon).", "r²SCAN Fermi sheets at 0 K, with their orbits in a magnetic field, in our DFT code, 2 runs (12 atoms): 18 to 47 s each on 16 vCPUs (AMD EPYC, Intel Xeon).", "PBEsol Fermi sheets at 295 K, with their orbits in a magnetic field, in our DFT code (12 atoms): 155 s on 16 vCPUs (AMD EPYC).", "LAK Fermi sheets at 295 K, with their orbits in a magnetic field, in our DFT code (12 atoms): 343 s on 16 vCPUs (Intel Xeon).", "HSE06 Fermi sheets at 295 K, with their orbits in a magnetic field, in our DFT code (12 atoms): 154 s on 16 vCPUs (Intel Xeon).", "r²SCAN with spin–orbit coupling Fermi sheets at 295 K, with their orbits in a magnetic field, in our DFT code, in which at least one calculation stopped for want of memory: 394 s on 16 vCPUs (Intel Xeon).", "r²SCAN with spin–orbit coupling Fermi sheets at 295 K, with their orbits in a magnetic field, in our DFT code (12 atoms): 111 s on 16 vCPUs (Intel Xeon).", "r²SCAN with spin–orbit coupling Fermi sheets at 295 K, for the sum over their triangles, in our DFT code, 2 runs (12 atoms): 104 to 440 s each on 16 vCPUs (AMD EPYC)."]}